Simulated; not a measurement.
{"formula": "YCuGa", "space_group": "P6_3/mmc", "property": "Bader charges", "method": {"name": "r²SCAN, with Bader's analysis of the density", "program": "our DFT code", "known_error": "In our tests on over 100 crystals, our DFT code's and VASP's mean charges of an element differed by 0.01 e in the median, and by about 0.3 e at most, in perchlorates, where our DFT code's match a calculation with all the electrons."}, "notes": ["A Bader charge is not an oxidation state: in a salt it's usually smaller, and in an alloy it also counts how the atoms share the space.", "Our own script averages the atoms' charges, and gives any maximum of the density on a bond between two like atoms of a non-metal or metalloid to those atoms.", "Electrons between the atoms, as in an electride, count as an atom's unless the density has a maximum there."], "caution": "The crystal's structure or ground state is in some doubt; see the notes after the results.", "structure": {"cell": {"a": 4.32, "c": 7.104}, "sites": [["Y", "2a", 0, 0, 0], ["Cu", "2c", "1/3", "2/3", 0.25], ["Ga", "2d", "1/3", "2/3", 0.75]], "relaxed_in": "r²SCAN", "starting_structure": "a calculated one from the Open Quantum Materials Database"}, "values": {"mean_charges_e": {"Y": 1.68, "Cu": -0.85, "Ga": -0.84}, "mean_basin_volumes_Å3": {"Y": 15.7, "Cu": 19.5, "Ga": 22.2}}, "ground_state": {"method": "r²SCAN", "program": "our DFT code", "energy_above_hull_meV_per_atom": 21, "magnetic_order": "none"}, "notes_on_the_results": {"notes": ["The remaining notes are on the crystal's structure and ground state.", "The crystal lies 21 meV per atom above another structure of this formula, one from Alexandria in space group Pnma."]}, "run_times": {"this_property": ["Our DFT code, r²SCAN single point with Bader charges (6 atoms, 1,008 k-points): 21 s on 4 vCPUs (Intel Xeon)."]}}